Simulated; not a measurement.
{"formula": "CuInS2", "space_group": "I-42d", "property": "elastic stiffness", "method": {"name": "r²SCAN, from the stresses under strains of about 1% with the atoms relaxed, at 0 K", "program": "dft", "known_error": "In our tests of r²SCAN on semiconductors and insulators without moments, the bulk modulus was typically 6% from the measured one (167 crystals), and the shear modulus 4%, mostly too high (57)."}, "notes": ["The constants are the independent ones, in Voigt's notation, with x along a and y in the plane of a and b.", "The first three moduli are a polycrystal's, as Hill's means of Reuss's and Voigt's bounds, and they give the sound speeds and the Debye temperature. The hydrostatic bulk modulus is a single crystal's, in the limit of zero pressure. The minimum conductivity is Cahill's estimate of what vibrations alone would carry in the same solid fully disordered, at high temperature, and isn't the crystal's.", "An elastically stable crystal can still have unstable vibrations.", "The remaining notes are on the crystal's structure and ground state.", "r²SCAN puts Cu's and Ag's filled d levels too high, so such a compound's gap is typically 0.6 to 1.1 eV too narrow, and can close."], "values": {"bulk_modulus_GPa": 73.6, "shear_modulus_GPa": 27.2, "young_modulus_GPa": 72.7, "poisson_ratio": 0.34, "elastically_stable": true, "elastic_constants_GPa": {"C11": 94.1, "C12": 62.3, "C13": 63.3, "C33": 96.0, "C44": 39.8, "C66": 37.7}, "density_g_per_cm3": 4.75, "hydrostatic_bulk_modulus_GPa": 73.6, "bulk_modulus_bounds_GPa": [73.6, 73.6], "shear_modulus_bounds_GPa": [24.6, 29.8], "universal_anisotropy_index": 1.1, "bulk_over_shear_modulus": 2.7, "young_moduli_along_x_y_z_GPa": [44.3, 44.3, 44.8], "linear_compressibilities_along_x_y_z_per_TPa": [4.67, 4.67, 4.26], "longitudinal_sound_speed_km_per_s": 4.81, "transverse_sound_speed_km_per_s": 2.39, "mean_sound_speed_km_per_s": 2.69, "debye_temperature_K": 289, "minimum_lattice_thermal_conductivity_W_per_m_K": 0.7}, "measured": ["The measured bulk modulus is 75 GPa, at room temperature (quoted by Elalfy et al., Materials, 2019).", "The measured Debye temperature is 273 K, from the low-temperature heat capacity (Bachmann et al., Journal of Electronic Materials, 1977).", "Crystals usually soften as they warm, so a modulus that is measured at room temperature tends to lie below the true one at 0 K.", "Measured: Debye temperature 273 K (T -> 0 K).", "Measured: Debye temperature 264 K (chalcopyrite).", "Measured: Debye temperature 264 K (bulk).", "Measured: bulk modulus 71.1 GPa (chalcopyrite).", "Measured: density 4.71 g/cm³ (chalcopyrite).", "Measured: density 4.75 g/cm³ (chalcopyrite).", "Measured: density 4.8 g/cm³ (roquesite, given as specific gravity)."], "structure": {"cell": {"a": 5.521, "c": 11.132}, "sites": [["Cu", "4a", 0, 0, 0], ["In", "4b", 0, 0, 0.5], ["S", "8d", 0.2217, 0.25, 0.125]], "relaxed_in": "r²SCAN", "starting_structure": "a measured one from the Crystallography Open Database"}, "ground_state": {"method": "r²SCAN", "program": "dft", "energy_above_hull_meV_per_atom": 0, "magnetic_order": "none"}, "run_times": {"this_property": ["r²SCAN relaxation in a fixed cell for the elastic constants, 4 runs (8 atoms, 12×12×12 k-mesh): from 83 s to 1.9 min (both of those: 5 steps) on 16 vCPUs (AMD EPYC), summing to 6.6 min."]}}